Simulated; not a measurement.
{"formula": "Cr2SiO4", "space_group": "Fddd", "property": "relaxed structure and ground state", "method": {"name": "AM05", "program": "VASP 6.6.1", "in_general": "The crystal is relaxed with density functional theory in VASP, a plane-wave PAW code, using AM05, a GGA functional, with spin. DFT starts from a learned potential's guess (PET-MAD or PET-OMat) where that lies near the starting structure, and from the starting structure too where the guess goes far. A few collinear magnetic orders are tried wherever a moment survives, and the relaxation keeps the starting symmetry unless such an order lowers it. All this is at 0 K, for perfectly ordered crystals, without zero-point energy, spin–orbit coupling, a Hubbard U or long-range dispersion forces. VASP gives the energies, forces and stresses, and our own optimiser moves the atoms and the cell, with the stress corrected for the finite cutoff."}, "values": {"volume_Å3_per_atom": 10.68, "density_g_per_cm3": 4.35, "band_gap_eV": 1.42, "least_direct_gap_eV": 1.62, "magnetic_order": "antiferromagnetic", "net_spin_moment_μB_per_formula_unit": 0.0, "largest_atomic_spin_moment_μB": 1.49}, "structure": {"origin_choice": 2, "cell": {"a": 5.796, "b": 9.74, "c": 10.597}, "sites": [["Cr", "16f", 0.125, 0.5283, 0.125], ["Si", "8a", 0.125, 0.125, 0.125], ["O", "32h", 0.0502, 0.2717, 0.451]], "relaxed_in": "AM05", "starting_structure": "a measured one from the Crystallography Open Database", "before_relaxation": {"space_group": "Fddd", "origin_choice": 2, "cell": {"a": 5.701, "b": 9.585, "c": 11.165}, "sites": [["Cr", "16f", 0.125, 0.4815, 0.125], ["Si", "8a", 0.125, 0.125, 0.125], ["O", "32h", 0.0434, 0.2696, 0.4516]]}}, "measured": ["Measured at an unlisted temperature: a = 5.701 Å, b = 9.585 Å and c = 11.165 Å (Miletich et al., Physics and Chemistry of Minerals, 1999; COD 9006641). The relaxed volume is 1.9% smaller. In the measured cell, the relaxed fractional coordinates put the farthest atom 0.45 Å from its measured place."], "notes_on_the_results": {"notes": ["Relaxed Cr₂SiO₄: space group Fddd, 14 atoms in the primitive cell, 10.68 Å³ per atom, 4.35 g/cm³", "Neighbours: Cr has 1 Cr at 1.88 Å and 4 O (2 at 1.96 and 2 at 2.05 Å) [CrO₄, with angles of 80, 99, 151 and 176°]. Si has 4 O at 1.64 Å [SiO₄ tetrahedron, angles 104 to 121°]. O has 1 Si at 1.64 Å and 2 Cr at 1.96 and 2.05 Å. The shortest Cr–Si distance is 3.05 Å and Si–Si 3.88 Å.", "DFT ends in this structure from a learned potential's guess, which lay near the starting structure.", "Elemental O couldn't be calculated in AM05, so there is no formation energy.", "Magnetism: antiferromagnetic, with no net moment. Spins are opposed in all of the Cr–Cr pairs at 1.88 Å. The spins form alternating (011) layers, 1.4 to 2.2 Å apart. The moments within atomic spheres, whose radii are about 0.4 of each atom's shortest bond and so grow with it, are Cr ±1.49 μB.", "This is the lowest state found from 21 collinear starts. On one structure close to the final one, rougher runs with fewer k-points give the states these energies in meV per Cr, by the share of Cr–Cr pairs that are opposed: this order (all at 1.88 Å, all at 3.07 Å, none at 6.04 Å and all at 6.09 Å), −161; all at 1.88 Å, 3/4 at 3.07 Å, half at 6.04 Å and 1/4 at 6.09 Å, −157; all at 1.88 Å, half at 3.07 Å, all at 6.04 Å and all at 6.09 Å, −155; all at 1.88 Å, half at 3.07 Å, none at 6.04 Å and half at 6.09 Å, −153; parallel (0.7 μB on Cr), 0. With each relaxed and with the full k-points, this state lies 133 meV per Cr below parallel spins. The list leaves out further states, from −145 up.", "Band gap (AM05): 1.42 eV, indirect, from a point near k = (0.51, 0, 0) to Γ. The least direct gap is 1.62 eV, at a point near k = (0.25, 0, 0). Here k is in the reciprocal axes of the conventional cell."]}, "run_times": {"this_calculation": ["VASP, AM05 single point, 21 runs (14 atoms): from 31 s (4×4×4 k-mesh, light settings) to 4.0 min (160 k-points, spin-polarised) on 16 vCPUs, summing to 39 min.", "VASP, AM05 single point, 12 runs (28 atoms, spin-polarised): from 1.9 min (32 k-points, light settings) to 6.2 min (80 k-points) on 32 vCPUs, summing to 36 min.", "The learned potential PET-OMat, finite-difference Hessian to precondition DFT's relaxation, 13 runs: from 8 s (14 atoms) to 20 s (28 atoms) on 4 vCPUs, summing to 3.2 min.", "VASP, AM05 relaxation, 7 runs (14 atoms): from 2.3 min (135 k-points, 3 steps) to 26 min (4×4×4 k-mesh, spin-polarised, 5 steps) on 16 vCPUs, summing to 61 min.", "VASP, AM05 relaxation, 5 runs (28 atoms): from 9.2 min (32 k-points, 5 steps) to 1.8 h (36 k-points, spin-polarised, 24 steps) on 32 vCPUs (AMD EPYC), summing to 4.2 h.", "VASP, AM05 relaxation, unconverged (14 atoms, 81 k-points, 26 steps): 25 min on 16 vCPUs (AMD EPYC).", "VASP, AM05 single point with band energies (14 atoms, 160 k-points, bands at 99 k-points, spin-polarised): 6.8 min on 16 vCPUs (AMD EPYC).", "Together these used 188 vCPU-hours."]}}